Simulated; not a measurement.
{"material": "amorphous Al₀.₉Si₀.₁O₁.₁₃N₀.₂₈ on GaN", "family": "amorphous insulators on GaN and silicon carbide", "design": {"channel": "GaN", "host": "Al", "guest": "Si", "share": 0.1, "nitrogen": 0.2}, "what": "one cell of amorphous Al₀.₉Si₀.₁O₁.₁₃N₀.₂₈", "formula": "Al47N15O58Si5", "method": "Quenched from the melt with the learned potential PET-MAD, which also gave the vibrations, and relaxed with its cell in r²SCAN (our DFT code). The gap with vibrations is from one snapshot, so its difference from the gap at rest is noisy. A gap is at Γ. It passes over one filled level for every 20 anions, and up to as many empty ones that are spread over fewer than ten atoms. The optical permittivity is from r²SCAN in VASP.", "check_against_measurements": {"summary": "Barriers for holes were compared with 18 photoemission values from three groups, mostly of simple oxides on GaN. A change of insulator within one group's values was 0.63 eV off, against 1.03 eV for predicting no change, but among the metal oxides alone it was hardly better than predicting no change. Barriers for electrons failed the same check (1.6 eV off, no better than no change), and oxynitrides, the interface's own dipole and the other properties are unchecked.", "properties": {"barrier for holes": {"bar": "missed, with an error in a change of 0.63 eV, where 0.5 was allowed and predicting no change gives 1.03", "least_change_taken_as_resolved": "0.65 eV"}}, "failed": {"barrier for electrons": "an error in a change of 1.63 eV, against a bar of 0.50 and 1.60 for predicting no change"}}, "known_limit": "Against 12 measured cases on GaN and SiC, ten of this method's conduction edges were within about 0.8 eV, as often high as low. MgO's was about 3 eV too low, and that of an oxide of Al and Ti 1.5 eV too high. So a change in the barrier for electrons between insulators was no better than predicting none.", "caveats": ["By our own rule, a cell is partly crystallised if its cations' strongest Bragg peak is over half a perfect crystal's. Glassy ones have 0.15 to 0.4 of it, and some lie between.", "The hybrid's gaps of these glasses can miss those of real films by about 2 eV either way. Silica's is 9.9 eV against a measured 8.9 (Afanas'ev and Stesmans, 2000), and MgO's barriers on GaN are 2.3 eV for holes and 0.1 for electrons, against a measured 1.2 and 2.8 (Supardan and colleagues, 2019)."], "quench_ps": 14.7, "partly_crystallised": false, "gap_ev": {"r2scan": 3.414, "hse06": 4.345, "dielectric_dependent_pbe0": 6.018, "dielectric_dependent_pbe0_with_vibrations": 5.784}, "cations": {"Al": {"anions_around": 4.191, "median_bond_angstrom": 1.81}, "Si": {"anions_around": 4.0, "median_bond_angstrom": 1.698}}, "largest_force_left_ev_angstrom": 0.025, "structure_from_learned_potential": {"lattice_angstrom": [[11.565, 0.0, 0.0], [0.0, 11.565, 0.0], [0.0, 0.0, 11.565]], "sites_fractional": [["Si", 0.4914, 0.2839, 0.8739], ["O", 0.4821, 0.8943, 0.5896], ["Al", 0.553, 0.7787, 0.888], ["O", 0.9775, 0.5481, 0.6806], ["Al", 0.1925, 0.9671, 0.5796], ["O", 0.12, 0.3196, 0.2432], ["O", 0.033, 0.9484, 0.9023], ["Al", 0.654, 0.3735, 0.3312], ["Al", 0.0961, 0.2337, 0.5118], ["O", 0.1088, 0.5192, 0.4913], ["O", 0.8647, 0.0527, 0.5043], ["O", 0.6223, 0.3448, 0.8364], ["Al", 0.8305, 0.5829, 0.623], ["Al", 0.2985, 0.7806, 0.3617], ["O", 0.7291, 0.8623, 0.5414], ["Al", 0.0576, 0.0303, 0.1857], ["O", 0.3518, 0.832, 0.2348], ["Si", 0.7978, 0.6782, 0.003], ["O", 0.6544, 0.0654, 0.64], ["Al", 0.997, 0.9645, 0.7498], ["O", 0.8422, 0.9488, 0.0589], ["O", 0.2919, 0.5829, 0.9064], ["O", 0.3554, 0.7197, 0.7103], ["Al", 0.238, 0.6391, 0.7759], ["N", 0.5668, 0.4712, 0.4261], ["O", 0.9959, 0.2227, 0.9462], ["Al", 0.2905, 0.1143, 0.0497], ["O", 0.1589, 0.4293, 0.0388], ["N", 0.7632, 0.9149, 0.2935], ["O", 0.2902, 0.9907, 0.6971], ["O", 0.3642, 0.3931, 0.5238], ["Al", 0.9747, 0.2744, 0.2724], ["Al", 0.9106, 0.2527, 0.0626], ["O", 0.5277, 0.9878, 0.3569], ["O", 0.7351, 0.265, 0.3968], ["O", 0.771, 0.532, 0.9923], ["Al", 0.0016, 0.9857, 0.4744], ["Al", 0.083, 0.1012, 0.9206], ["O", 0.6254, 0.8095, 0.7464], ["N", 0.4689, 0.1499, 0.7979], ["Al", 0.7453, 0.389, 0.9211], ["O", 0.4358, 0.1269, 0.531], ["Al", 0.1653, 0.5903, 0.3722], ["Si", 0.0893, 0.4346, 0.158], ["N", 0.7601, 0.3085, 0.0537], ["O", 0.9699, 0.2563, 0.4211], ["Al", 0.7738, 0.9903, 0.6113], ["N", 0.9273, 0.7186, 0.9444], ["Al", 0.9573, 0.2565, 0.7402], ["O", 0.4613, 0.4825, 0.6856], ["Al", 0.5729, 0.4468, 0.5843], ["O", 0.7357, 0.4807, 0.2634], ["Al", 0.4065, 0.4858, 0.4052], ["Al", 0.4348, 0.8656, 0.1164], ["O", 0.3213, 0.6198, 0.3945], ["O", 0.6358, 0.0189, 0.9288], ["O", 0.8339, 0.2361, 0.6362], ["O", 0.4013, 0.0035, 0.0361], ["O", 0.2978, 0.9017, 0.4688], ["N", 0.0591, 0.331, 0.6363], ["O", 0.1489, 0.743, 0.3525], ["Al", 0.8368, 0.207, 0.4861], ["Al", 0.7677, 0.8101, 0.7983], ["O", 0.0288, 0.8727, 0.1518], ["O", 0.3602, 0.4039, 0.2848], ["O", 0.5694, 0.3168, 0.2148], ["Al", 0.9653, 0.8604, 0.0105], ["Al", 0.6981, 0.7793, 0.2168], ["O", 0.2366, 0.1281, 0.8966], ["N", 0.9473, 0.3908, 0.1534], ["O", 0.1142, 0.7142, 0.7833], ["Al", 0.492, 0.0284, 0.9057], ["Al", 0.388, 0.8724, 0.7096], ["O", 0.4138, 0.4773, 0.0576], ["Al", 0.4871, 0.628, 0.7029], ["Al", 0.7954, 0.8008, 0.4194], ["Al", 0.4358, 0.9817, 0.4728], ["N", 0.6744, 0.0904, 0.1758], ["O", 0.5181, 0.2516, 0.0095], ["O", 0.1465, 0.0669, 0.074], ["O", 0.2887, 0.2474, 0.6618], ["Si", 0.6255, 0.9795, 0.2587], ["O", 0.5228, 0.6302, 0.8531], ["N", 0.9385, 0.1413, 0.1869], ["Al", 0.2884, 0.436, 0.9653], ["Al", 0.6035, 0.8016, 0.5971], ["O", 0.9449, 0.8369, 0.419], ["Al", 0.3325, 0.3977, 0.698], ["Al", 0.7285, 0.328, 0.7011], ["O", 0.4513, 0.8932, 0.8434], ["N", 0.5732, 0.6521, 0.5753], ["O", 0.8361, 0.6909, 0.7319], ["Al", 0.6362, 0.2251, 0.1091], ["O", 0.7254, 0.47, 0.6378], ["N", 0.3648, 0.355, 0.8536], ["N", 0.7042, 0.7817, 0.9467], ["O", 0.2114, 0.504, 0.6967], ["N", 0.1116, 0.0848, 0.5315], ["O", 0.843, 0.3515, 0.8108], ["O", 0.6635, 0.7247, 0.3506], ["O", 0.7938, 0.691, 0.1427], ["Al", 0.0423, 0.8353, 0.3014], ["Al", 0.4276, 0.6067, 0.9736], ["Al", 0.3381, 0.2441, 0.5184], ["O", 0.0605, 0.8967, 0.6269], ["Al", 0.4347, 0.3489, 0.1498], ["N", 0.327, 0.232, 0.1429], ["O", 0.8042, 0.6401, 0.4857], ["O", 0.0733, 0.984, 0.3284], ["O", 0.1186, 0.5437, 0.2381], ["N", 0.5912, 0.8768, 0.1505], ["O", 0.0199, 0.115, 0.7659], ["O", 0.5931, 0.2956, 0.6226], ["Al", 0.2625, 0.284, 0.2736], ["Al", 0.5415, 0.1543, 0.6486], ["O", 0.453, 0.7484, 0.0174], ["Si", 0.0862, 0.4716, 0.621], ["Al", 0.6928, 0.9286, 0.0283], ["Al", 0.9762, 0.6675, 0.7989], ["Al", 0.3093, 0.1381, 0.7657], ["Al", 0.8008, 0.4513, 0.1356], ["Al", 0.654, 0.6064, 0.442], ["Al", 0.8207, 0.0333, 0.1934], ["O", 0.2294, 0.2424, 0.4167], ["O", 0.8455, 0.9321, 0.7386]]}, "structure_after_r2scan": {"lattice_angstrom": [[11.776, 0.119, 0.191], [0.119, 11.306, 0.075], [0.191, 0.075, 11.624]], "sites_fractional": [["Si", 0.4926, 0.2852, 0.8744], ["O", 0.4841, 0.8952, 0.5934], ["Al", 0.5559, 0.7812, 0.8877], ["O", 0.9786, 0.55, 0.6783], ["Al", 0.1928, 0.9694, 0.5807], ["O", 0.1174, 0.3153, 0.2413], ["O", 0.0351, 0.9473, 0.902], ["Al", 0.6509, 0.3707, 0.3298], ["Al", 0.0936, 0.2357, 0.5042], ["O", 0.1171, 0.5239, 0.4925], ["O", 0.8682, 0.0489, 0.5018], ["O", 0.6252, 0.3423, 0.837], ["Al", 0.831, 0.5821, 0.6233], ["Al", 0.2983, 0.7847, 0.3633], ["O", 0.7318, 0.8613, 0.5421], ["Al", 0.0557, 0.0286, 0.1855], ["O", 0.3535, 0.8406, 0.2385], ["Si", 0.7965, 0.6778, 0.9997], ["O", 0.6573, 0.0659, 0.6393], ["Al", 0.9978, 0.9648, 0.7506], ["O", 0.8398, 0.948, 0.0543], ["O", 0.291, 0.5877, 0.9076], ["O", 0.3497, 0.7208, 0.71], ["Al", 0.2333, 0.6403, 0.7783], ["N", 0.5664, 0.4707, 0.4291], ["O", 0.0026, 0.2237, 0.9543], ["Al", 0.2874, 0.1151, 0.0507], ["O", 0.1572, 0.4345, 0.0398], ["N", 0.7631, 0.9106, 0.2904], ["O", 0.2871, 0.9941, 0.6971], ["O", 0.3614, 0.3969, 0.5269], ["Al", 0.9723, 0.2739, 0.2713], ["Al", 0.9117, 0.2527, 0.0651], ["O", 0.5315, 0.9899, 0.3596], ["O", 0.7366, 0.2613, 0.3923], ["O", 0.7716, 0.5304, 0.986], ["Al", 0.0054, 0.9797, 0.4753], ["Al", 0.0855, 0.1007, 0.9202], ["O", 0.6316, 0.8162, 0.7491], ["N", 0.4693, 0.1504, 0.7977], ["Al", 0.7469, 0.3855, 0.9188], ["O", 0.4364, 0.1296, 0.5331], ["Al", 0.1718, 0.5905, 0.3694], ["Si", 0.0861, 0.4357, 0.159], ["N", 0.7631, 0.3083, 0.0544], ["O", 0.9678, 0.2593, 0.4189], ["Al", 0.7772, 0.9891, 0.6112], ["N", 0.9231, 0.7197, 0.9396], ["Al", 0.9556, 0.2566, 0.7277], ["O", 0.4587, 0.4813, 0.687], ["Al", 0.575, 0.4516, 0.5883], ["O", 0.729, 0.4795, 0.2589], ["Al", 0.4088, 0.4851, 0.4067], ["Al", 0.4388, 0.8674, 0.1203], ["O", 0.3239, 0.6221, 0.3923], ["O", 0.6302, 0.0141, 0.9273], ["O", 0.8351, 0.234, 0.6305], ["O", 0.4022, 0.0051, 0.0366], ["O", 0.3023, 0.9023, 0.473], ["N", 0.0589, 0.3314, 0.6295], ["O", 0.1534, 0.7459, 0.3499], ["Al", 0.837, 0.2051, 0.4815], ["Al", 0.7689, 0.813, 0.8018], ["O", 0.022, 0.8697, 0.1512], ["O", 0.3618, 0.404, 0.287], ["O", 0.5673, 0.3149, 0.2153], ["Al", 0.9637, 0.8587, 0.0095], ["Al", 0.6995, 0.7723, 0.2179], ["O", 0.2368, 0.1271, 0.8984], ["N", 0.9462, 0.3938, 0.1544], ["O", 0.1088, 0.7143, 0.7846], ["Al", 0.49, 0.0265, 0.9047], ["Al", 0.3852, 0.8742, 0.7109], ["O", 0.4103, 0.4795, 0.0579], ["Al", 0.4809, 0.6289, 0.7048], ["Al", 0.7961, 0.7987, 0.4181], ["Al", 0.4381, 0.9814, 0.475], ["N", 0.6753, 0.0845, 0.1674], ["O", 0.521, 0.2564, 0.0105], ["O", 0.1482, 0.0629, 0.0757], ["O", 0.2869, 0.2491, 0.666], ["Si", 0.6272, 0.9763, 0.2588], ["O", 0.5185, 0.6334, 0.8511], ["N", 0.9353, 0.1395, 0.1893], ["Al", 0.2888, 0.4368, 0.9698], ["Al", 0.608, 0.8037, 0.6031], ["O", 0.9441, 0.8308, 0.418], ["Al", 0.332, 0.3983, 0.6996], ["Al", 0.7277, 0.3234, 0.7005], ["O", 0.449, 0.8927, 0.8408], ["N", 0.5755, 0.651, 0.5817], ["O", 0.8345, 0.69, 0.7327], ["Al", 0.6377, 0.2262, 0.1071], ["O", 0.727, 0.4688, 0.6378], ["N", 0.3656, 0.3553, 0.8561], ["N", 0.7018, 0.7812, 0.9484], ["O", 0.208, 0.503, 0.7005], ["N", 0.11, 0.0837, 0.5244], ["O", 0.842, 0.3443, 0.8066], ["O", 0.6646, 0.7242, 0.3542], ["O", 0.7939, 0.6818, 0.1397], ["Al", 0.0407, 0.8305, 0.2995], ["Al", 0.423, 0.6113, 0.9726], ["Al", 0.3336, 0.2468, 0.5208], ["O", 0.0625, 0.8954, 0.6266], ["Al", 0.4354, 0.347, 0.1488], ["N", 0.3251, 0.2349, 0.1415], ["O", 0.8035, 0.6365, 0.4852], ["O", 0.0726, 0.9803, 0.3264], ["O", 0.1164, 0.5431, 0.2414], ["N", 0.5918, 0.8717, 0.1552], ["O", 0.02, 0.1174, 0.7672], ["O", 0.5957, 0.2966, 0.6246], ["Al", 0.2606, 0.2879, 0.2732], ["Al", 0.5422, 0.154, 0.6463], ["O", 0.4555, 0.7507, 0.0201], ["Si", 0.0898, 0.4734, 0.6205], ["Al", 0.6906, 0.9331, 0.0328], ["Al", 0.9732, 0.6668, 0.7948], ["Al", 0.3115, 0.1398, 0.7689], ["Al", 0.8006, 0.4548, 0.1332], ["Al", 0.6552, 0.605, 0.4461], ["Al", 0.8211, 0.0299, 0.1904], ["O", 0.2301, 0.249, 0.4182], ["O", 0.8487, 0.934, 0.7384]]}, "run_times": ["r²SCAN and HSE06 on the channel's crystal in our DFT code (4 atoms): 11 s on 16 vCPUs (Intel Xeon).", "melt, quench and vibrations of the glass with PET-MAD, 6 runs (125 atoms): 1,931 to 3,127 s each on 4 vCPUs (AMD EPYC).", "r²SCAN relaxation of the glass in our DFT code, 6 runs (125 atoms): 85 to 412 s each on 16 vCPUs (AMD EPYC, Intel Xeon).", "levels of the glass in our DFT code, once with HSE06 and twice with dielectric-dependent PBE0, 6 runs (125 atoms): 119 to 422 s each on 16 vCPUs (AMD EPYC, Intel Xeon).", "melt and quench of the insulator on the channel with PET-MAD, 10 runs (316 atoms): 1,594 to 2,667 s each on 16 vCPUs (AMD EPYC).", "r²SCAN relaxation of the stack in our DFT code, 10 runs (406 atoms): 342 to 750 s each on 16 vCPUs (AMD EPYC, Intel Xeon)."]}